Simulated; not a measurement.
{"formula": "KBH4", "space_group": "P4_2/nmc", "property": "quasiparticle band gap", "method": {"name": "G₀W₀ from r²SCAN, without phonons or spin–orbit coupling", "program": "dft", "known_error": "In our tests on 11 crystals to which it gave over 7 eV, G₀W₀ from r²SCAN missed the measured band gap by 0.45 eV on average and by up to 0.9, and was too wide in all five oxides and too narrow in three of four fluorides."}, "notes": ["Excitons absorb light below this gap: by some tens of meV in a covalent semiconductor, by up to several tenths of an eV in an oxide, and by 1 to 4 eV where molecular ions or separate groups, such as NO₂⁻ or VO₄³⁻, hold them.", "The DFT code gives the quasiparticle levels, and our own scripts extrapolate them in plane waves and k-points and interpolate them onto a denser mesh of k-points.", "Coordinates of k are in the reciprocal axes of the conventional cell."], "structure": {"origin_choice": 2, "cell": {"a": 4.676, "c": 6.555}, "sites": [["K", "2a", 0.75, 0.25, 0.75], ["B", "2b", 0.75, 0.25, 0.25], ["H", "8g", 0.25, 0.5362, 0.6423]], "relaxed_in": "r²SCAN", "starting_structure": "a measured one, of the deuterated compound, from the Crystallography Open Database"}, "values": {"band_gap_eV": 9.76, "gap_type": "direct, or nearly so", "valence_top_at": "near k = (0, 0, 0.17)", "conduction_bottom_at": "near k = (0, 0, 0.17)", "least_direct_gap_eV": 9.76, "numerical_error_eV": 0.06, "quasiparticle_weight_at_valence_top": 0.82, "quasiparticle_weight_at_conduction_bottom": 0.87, "gap_between_the_same_states_in_r²SCAN_eV": 6.54, "gap_between_the_same_states_with_bare_exchange_eV": 14.4}, "ground_state": {"method": "r²SCAN", "program": "dft", "energy_above_hull_meV_per_atom": 0, "band_gap_eV": 6.54, "magnetic_order": "none"}, "notes_on_the_results": {"notes": ["Other k-points, in another valley or along a flat band, lie so near an edge in energy that whether the gap is direct is too close to tell. Taken at face value, the valence band is 0.04 eV lower at Z than at a point near k = (0, 0, 0.17), and the conduction band is about as high at M as at a point near k = (0, 0, 0.17).", "In r²SCAN the conduction-band bottom is at M, where G₀W₀'s band is too near its own bottom to tell which is lower.", "On 64 k-points, with the screening and the empty bands cut off at 100 eV, G₀W₀'s gap is an unconverged 9.48 eV. Extrapolating the mesh, from 32 and 64 points, changes that by 0.00 eV. Extrapolating the basis, by runs with harder PAW files and cutoffs of up to 260 eV on a coarser mesh, and by a remainder that is fitted to higher cutoffs in small cells, changes it by +0.29 eV. The numerical error is about ±0.06 eV, mostly from the basis."]}, "run_times": {"this_property": ["G₀W₀@r²SCAN quasiparticle energies with their ground state, 6 runs (12 atoms): from 7 s (4 k-points, 342 bands, 100 eV screening cutoff) to 45 s (4 k-points, 1,381 bands, 260 eV screening cutoff) on 4 vCPUs (Intel Xeon), summing to 2.3 min.", "r²SCAN single point with band energies (12 atoms, 64 k-points, bands at 11 k-points): 5 s on 4 vCPUs (Intel Xeon).", "Together these used 9.5 vCPU-minutes."]}}